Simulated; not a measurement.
{"formula": "Ca3O2(AsO4)", "space_group": "Cmc2_1", "property": "altermagnetism and spin splitting", "method": {"name": "r²SCAN", "program": "dft", "known_error": "Its classing of a given order agreed with a second analysis for all 137 antiferromagnets in our tests, so it is as sure as the calculated order and structure."}, "notes": ["The remaining notes are on the crystal's structure and ground state.", "Where the moments lie on non-metals, the gap in r²SCAN can be far narrower than a hybrid functional's.", "r²SCAN can choose the wrong magnetic order, or give one to a crystal that really has none."], "caution": "The crystal's structure or ground state is in some doubt; see the notes after the results.", "structure": {"cell": {"a": 9.327, "b": 11.741, "c": 5.156}, "sites": [["Ca", "4a", 0, 0.1008, 0], ["Ca", "8b", 0.195, 0.3931, 0.0358], ["As", "4a", 0, 0.3054, 0.5805], ["O", "4a", 0, 0.2943, 0.2533], ["O", "4a", 0, 0.4415, 0.692], ["O", "8b", 0.1449, 0.2423, 0.7167], ["O", "8b", 0.1625, 0.0104, 0.2698]], "relaxed_in": "r²SCAN", "starting_structure": "a calculated one from the Alexandria database"}, "values": {"is_altermagnet": false, "largest_spin_moment_within_a_sphere_μB": 0.42, "best_other_order_less_best_altermagnet_meV_per_magnetic_atom": -16}, "ground_state": {"method": "r²SCAN", "program": "dft", "energy_above_hull_meV_per_atom": 72, "magnetic_order": "antiferromagnetic"}, "notes_on_the_results": {"notes": ["In the calculated order, spins are opposed in half of the O4–O4 pairs at 2.59 Å and in none at 3.03 Å. An element's sites are numbered as they come in the structure. The real crystal's pattern can be another.", "It isn't an altermagnet, since a translation takes one spin's atoms to the other's, which makes the two spins' bands the same at every k-point. Of the orders that were searched, the best altermagnet lies 16 meV per magnetic atom higher. That compares the best order of each sort on the structure and k-points of the search's rougher runs, and so leaves out what each gains by relaxing.", "The remaining notes are on the crystal's structure and ground state.", "In its magnetic order, a distortion strains the crystal by up to 0.4% and shifts atoms by up to 0.06 Å, which is averaged out in the structure that is given."]}}